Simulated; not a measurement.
{"formula": "PdAgAu2Sn6", "space_group": "P2_1/c", "property": "electric field gradients and quadrupole couplings", "method": {"name": "r²SCAN", "program": "our DFT code", "known_error": "These runs use's own PAW data, which differ from the ground state's."}, "notes": ["The gradients are for atoms at rest. Vzz is the tensor's principal value of largest size. A coupling is the size of eQVzz/h, for the isotope's tabulated quadrupole moment Q (Stone, IAEA, INDC(NDS)-0833, 2021). A site's number counts its element's sites in the structure's order.", "Spin–orbit coupling is left out, which can move the gradients at and beside Au and Sn. In our tests it moved some heavy elements' by next to nothing, and Bi's in Bi₂Se₃ by over half.", "The remaining notes are on the crystal's structure and ground state.", "r²SCAN puts grey tin, the reference for Sn, about 0.1 eV per atom too far below white tin, the metal (against the real difference in Mehl et al., arXiv:2010.07168). So a metal's formation energy can be about 0.1 eV too high for each Sn atom, as our fit to measured intermetallics also finds, with a wide scatter. That changes its energy above the hull only where elemental Sn is a competing phase."], "caution": "Some of these results are doubtful; see the notes after them.", "values": {"sites": {"Pd": {"Vzz_1e21_V_per_m2": 1.38, "asymmetry": 0.68, "isotope": "105Pd", "quadrupole_coupling_size_MHz": 22.0, "highest_NQR_line_MHz": 6.13}, "Ag": {"Vzz_1e21_V_per_m2": 4.52, "asymmetry": 0.44}, "Au": {"Vzz_1e21_V_per_m2": 11.6, "asymmetry": 0.16, "Vzz_axis": "at 86° to its shortest bond (to Sn)", "isotope": "197Au", "quadrupole_coupling_size_MHz": 153, "highest_NQR_line_MHz": 76.8}, "Sn1": {"Vzz_1e21_V_per_m2": -12.1, "asymmetry": 0.49}, "Sn2": {"Vzz_1e21_V_per_m2": -7.89, "asymmetry": 0.35}, "Sn3": {"Vzz_1e21_V_per_m2": -13.5, "asymmetry": 0.98}}}, "structure": {"cell": {"a": 7.138, "b": 6.543, "c": 12.002, "beta": 124.46}, "sites": [["Pd", "2a", 0, 0, 0], ["Ag", "2d", 0.5, 0, 0.5], ["Au", "4e", 0.2118, 0.2109, 0.7361], ["Sn", "4e", 0.0697, 0.1386, 0.4151], ["Sn", "4e", 0.2492, 0.6156, 0.4016], ["Sn", "4e", 0.3959, 0.5922, 0.7394]], "relaxed_in": "r²SCAN", "starting_structure": "a calculated one from the Alexandria database"}, "ground_state": {"method": "r²SCAN", "program": "our DFT code", "energy_above_hull_meV_per_atom": 85, "magnetic_order": "none"}, "notes_on_the_results": {"notes": ["By Löwdin's projections in our DFT code, Au's d orbitals hold 9.62 electrons, and dxy + dx²−y² − (dxz + dyz)/2 − dz² is −0.06, with z along the axis of Vzz. These counts move charge from anions to cations, so they compare only between sites with like neighbours, and to about 0.03 electron. A positive imbalance makes Vzz more positive, but uneven p orbitals, which aren't counted, often outweigh it.", "The gradient at Pd is what is left of large parts that cancel. In our repeats of gradients over 0.3 × 10²¹ V/m² that passed our other checks, our DFT code's and VASP's sizes differed by over a quarter at 3 of 36 sites of Pd.", "The gradient at Au is less sure than the known error says. Those of linear gold(I) were 11 to 38% too small, and those of square-planar gold(III) up to 1.9 mm/s off, most of all where the measured one is near zero.", "At Pd, Ag, Sn1, Sn2 and Sn3, a coarser mesh of k-points may change the gradient by up to a quarter, or by 0.04 × 10²¹ V/m² where it is small.", "Where the asymmetry is near 1, Vzz's sign and axis say little."]}, "run_times": {"this_property": ["Our DFT code, r²SCAN single point with electric field gradients (20 atoms, 420 k-points): 70 s on 16 vCPUs (Intel Xeon).", "Our DFT code, r²SCAN single point with electric field gradients on a coarser k-mesh as a check (20 atoms, 200 k-points): 98 s on 16 vCPUs (Intel Xeon).", "Our DFT code, r²SCAN single point (20 atoms, 200 k-points): 57 s on 16 vCPUs (Intel Xeon).", "Together these used 60 vCPU-minutes."]}}